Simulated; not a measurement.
{"formula": "YCrUO6", "space_group": "P-31c", "property": "Bader charges", "method": {"name": "r²SCAN+U (U = 1 eV on Cr and 1 eV on uranium), with Bader's analysis of the density", "program": "our DFT code", "known_error": "In our tests on over 100 crystals, our DFT code's and VASP's mean charges of an element differed by 0.01 e in the median, and by about 0.3 e at most, in perchlorates, where our DFT code's match a calculation with all the electrons."}, "notes": ["A Bader charge is not an oxidation state: in a salt it's usually smaller, and in an alloy it also counts how the atoms share the space.", "Our own script averages the atoms' charges, and gives any maximum of the density on a bond between two like atoms of a non-metal or metalloid to those atoms.", "The values leave out spin–orbit coupling.", "The remaining notes are on the crystal's structure and ground state.", "In our tests on oxides, the gap in r²SCAN with a U missed measured ones by 0.5 eV on average, and was about as often too wide as too narrow.", "With spin–orbit coupling a gap in r²SCAN+U is usually too narrow, so it needn't be nearer the real one than the gap without.", "r²SCAN+U can choose the wrong magnetic order, or give one to a crystal that really has none."], "caution": "The crystal's structure or ground state is in some doubt; see the notes after the results.", "structure": {"cell": {"a": 5.319, "c": 9.685}, "sites": [["Y", "2b", 0, 0, 0], ["Cr", "2c", "1/3", "2/3", 0.25], ["U", "2d", "2/3", "1/3", 0.25], ["O", "12i", 0.0129, 0.3578, 0.138]], "relaxed_in": "r²SCAN+U (U = 1 eV on Cr and 1 eV on uranium)", "starting_structure": "a calculated one from the Alexandria database"}, "values": {"mean_charges_e": {"Y": 2.33, "Cr": 1.87, "U": 2.99, "O": -1.2}, "mean_basin_volumes_Å3": {"Y": 12.9, "Cr": 7.7, "U": 14.2, "O": 14.0}}, "ground_state": {"method": "r²SCAN+U", "program": "our DFT code", "energy_above_hull_meV_per_atom": 50, "magnetic_order": "antiferromagnetic", "kind_of_order_is_decided_in_this_method": false}, "notes_on_the_results": {"notes": ["The remaining notes are on the crystal's structure and ground state.", "The magnetic order is undecided, since the lowest states are too close to rank with confidence.", "The gap depends on the order: in r²SCAN+U and on the same k-points, another state, with a net moment of 3.0 μB per formula unit, has a gap that is 0.22 eV narrower.", "The ground state's band edges weren't searched for again with spin–orbit coupling, so its gap with that may be too wide."]}, "run_times": {"this_property": ["Our DFT code, r²SCAN+U single point with Bader charges (36 atoms, 96 k-points, spin-polarised): 35 s on 16 vCPUs (AMD EPYC)."]}}